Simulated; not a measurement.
{"formula": "Rb4P2O7", "space_group": "P6_3/mmc", "property": "electric field gradients and quadrupole couplings", "method": {"name": "r²SCAN", "program": "dft", "known_error": "In our tests on 74 crystals, 83 quadrupole couplings of various elements lay typically 10% from the measured ones, and within 25% four times in five, though small ones can be far off."}, "notes": ["The gradients are for atoms at rest. Vzz is the tensor's principal value of largest size. A coupling is the size of eQVzz/h, for the isotope's tabulated quadrupole moment Q (Stone, IAEA, INDC(NDS)-0833, 2021). A site's number counts its element's sites in the structure's order.", "The remaining notes are on the crystal's structure and ground state.", "The gap in r²SCAN is typically 20 to 30% too narrow, by our tests."], "caution": "The crystal's structure or ground state is in some doubt; see the notes after the results.", "values": {"sites": {"Rb1": {"Vzz_1e21_V_per_m2": -4.66, "asymmetry": 0.0, "Vzz_axis": "along c", "isotope": "87Rb", "quadrupole_coupling_size_MHz": 15.0, "highest_NQR_line_MHz": 7.52}, "Rb2": {"Vzz_1e21_V_per_m2": -5.54, "asymmetry": 0.0, "Vzz_axis": "along c", "isotope": "87Rb", "quadrupole_coupling_size_MHz": 17.9, "highest_NQR_line_MHz": 8.94}, "Rb3": {"Vzz_1e21_V_per_m2": 5.34, "asymmetry": 0.0, "Vzz_axis": "along c (towards a neighbouring P)", "isotope": "87Rb", "quadrupole_coupling_size_MHz": 17.2, "highest_NQR_line_MHz": 8.62}, "P": {"Vzz_1e21_V_per_m2": 7.42, "asymmetry": 0.0}, "O1": {"Vzz_1e21_V_per_m2": 15.3, "asymmetry": 0.0, "isotope": "17O", "quadrupole_coupling_size_MHz": 9.46, "highest_NQR_line_MHz": 2.84}, "O2": {"Vzz_1e21_V_per_m2": 7.52, "asymmetry": 0.11, "isotope": "17O", "quadrupole_coupling_size_MHz": 4.66, "highest_NQR_line_MHz": 1.39}}}, "structure": {"cell": {"a": 6.154, "c": 15.254}, "sites": [["Rb", "2a", 0, 0, 0], ["Rb", "2b", 0, 0, 0.25], ["Rb", "4f", "1/3", "2/3", 0.5812], ["P", "4f", "1/3", "2/3", 0.1443], ["O", "2c", "1/3", "2/3", 0.25], ["O", "12k", 0.1963, 0.3926, 0.1162]], "relaxed_in": "r²SCAN", "starting_structure": "a guess, made by putting other elements into another crystal's structure, and relaxing or resizing it with learned potentials"}, "ground_state": {"method": "r²SCAN", "program": "dft", "energy_above_hull_meV_per_atom": 0, "magnetic_order": "none"}, "notes_on_the_results": {"notes": ["The remaining notes are on the crystal's structure and ground state.", "Learned potentials relaxed some other structures of this formula and put them higher, and DFT didn't calculate them, so one may still be lower."]}, "run_times": {"this_property": ["r²SCAN single point with electric field gradients (26 atoms, 108 k-points): 14 s on 4 vCPUs (AMD EPYC)."]}}